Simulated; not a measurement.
{"material": "amorphous Zn₄₇Sn₃₇Ga₁₆ oxide", "nominal_atomic_percent": {"Ga": 6.53, "O": 59.18, "Sn": 15.1, "Zn": 19.18}, "how_its_cells_were_made": "The learned potential PET-MAD-S 1.6 cooled 6 melts of about 99 atoms (starting temperature 3200 to 3700 K) at 70 to 81 K/ps, with its pressure corrected to DFT's, to 45% of their starting temperature, and then to 300 K in a few ps. VASP, in r²SCAN+rVV10 without spin, then relaxed each glass's atoms and volume at 0 K. Springs kept the hot anions from pairing. So fast a quench leaves more disorder than a real glass has, and the composition may really crystallise or unmix.", "cell": "Number 6 of 6. One cell's values scatter about the glass's.", "atoms_in_the_cell": {"Ga": 6, "O": 58, "Sn": 15, "Zn": 19}, "structure": {"method": "A learned potential's quench, last relaxed in r²SCAN+rVV10 by our DFT code.", "cubic_cell_side_angstrom": 10.564, "positions_angstrom": {"Ga": [[9.65, 10.52, 10.29], [8.29, 8.04, 1.6], [3.99, 5.39, 0.39], [2.2, 7.7, 0.04], [4.17, 6.03, 6.2], [4.85, 0.57, 7.61]], "O": [[1.31, 1.54, 7.0], [3.66, 9.67, 7.02], [0.47, 10.48, 3.44], [7.94, 8.22, 5.97], [9.37, 8.73, 0.11], [4.0, 4.44, 7.09], [7.3, 4.29, 3.02], [2.13, 1.68, 1.58], [5.74, 4.81, 0.28], [4.14, 9.88, 1.59], [6.82, 8.97, 0.87], [9.41, 0.09, 5.59], [2.57, 9.03, 9.37], [5.78, 2.12, 8.37], [5.05, 2.31, 3.19], [2.96, 0.04, 4.25], [10.55, 7.56, 4.76], [5.31, 9.88, 9.02], [6.96, 7.26, 2.75], [1.28, 4.49, 7.13], [2.99, 4.01, 9.96], [10.27, 4.09, 1.97], [9.04, 9.05, 2.97], [0.2, 3.51, 9.94], [5.32, 1.89, 0.46], [6.6, 2.9, 5.57], [9.88, 4.81, 4.75], [5.01, 8.71, 4.28], [3.25, 1.12, 9.0], [6.39, 0.21, 6.41], [9.35, 2.33, 4.0], [1.76, 5.17, 4.19], [4.26, 6.98, 1.64], [7.42, 5.46, 5.47], [3.92, 4.36, 2.09], [7.04, 4.94, 8.06], [9.0, 2.72, 7.03], [5.31, 7.21, 7.03], [0.91, 6.65, 9.6], [9.23, 0.85, 1.34], [1.91, 2.57, 4.48], [0.58, 0.78, 9.62], [2.36, 7.89, 3.6], [4.56, 5.84, 4.43], [1.39, 8.88, 1.29], [1.95, 6.04, 1.26], [3.57, 6.64, 9.58], [7.74, 7.72, 8.68], [9.04, 5.86, 10.21], [4.18, 1.7, 6.16], [8.19, 0.39, 9.12], [9.83, 6.79, 2.01], [6.98, 0.22, 3.75], [7.71, 3.14, 0.41], [10.32, 9.22, 8.17], [2.57, 7.01, 6.27], [1.29, 9.53, 6.13], [9.9, 6.76, 7.13]], "Sn": [[3.16, 8.85, 5.24], [9.69, 7.47, 9.09], [9.86, 8.78, 6.22], [0.24, 5.3, 0.46], [8.4, 3.61, 5.33], [1.74, 10.41, 8.2], [0.41, 8.31, 2.92], [1.23, 0.77, 5.09], [6.01, 3.38, 1.71], [3.11, 6.04, 3.04], [5.4, 8.52, 2.24], [8.99, 0.45, 3.37], [7.26, 6.64, 7.06], [0.75, 5.94, 5.78], [5.62, 1.36, 4.81]], "Zn": [[2.53, 5.25, 8.49], [6.98, 1.7, 9.88], [0.08, 3.06, 7.97], [9.53, 2.67, 0.87], [4.24, 8.26, 8.45], [4.37, 2.8, 9.51], [8.95, 5.32, 2.92], [7.04, 9.31, 9.53], [7.44, 4.82, 9.9], [2.39, 10.45, 2.21], [1.76, 2.26, 10.39], [3.17, 2.64, 2.8], [0.54, 3.59, 3.64], [5.85, 3.67, 7.22], [2.75, 3.08, 6.29], [8.19, 0.91, 7.11], [4.28, 0.16, 10.49], [6.38, 5.82, 3.88], [6.67, 9.25, 5.1]]}}, "density": {"method": "The volume that VASP's r²SCAN+rVV10 gave after the learned potential's quench.", "known_error": "It was 4% from the measured density (root mean square) in 45 oxide glasses and dense films.", "g_per_cm3": 6.15}, "thermal_conductivity": {"method": "Calculated by the harmonic theory of Allen and Feldman, in r²SCAN+rVV10 without spin, by our plane-wave PAW DFT code. That relaxed the cell's atoms again at its volume, to 0.003 eV/Å, and found its force constants by perturbation theory, at 500 eV and Γ. They were interpolated to 4×4×4 wavevectors, with the long-ranged forces of the Born charges. A mode's diffusivity sums its couplings to the others by the heat flux, and we gave that sum's delta function a Gaussian's standard deviation of 1 meV, which is four spacings of the lower half of the modes. The modes have Bose–Einstein statistics, and the structure is frozen at every temperature. Anharmonicity, the long free paths of sound waves, any electrons' heat and a film's interfaces are left out.", "known_error": "It usually reads low, and it failed its check on films. For about 55 bulk oxide glasses at room temperature, it gave a median 0.8 of the measured value, and 0.65 to 1.1 for eight in ten. About a quarter of those were measured as diffusivities, which we multiplied by our own heat capacities. For 19 oxide and nitride films the median was 0.8 too, but that range was 0.5 to 1.6, and it predicted the changes between one laboratory's films no better than assuming none. In–Zn and In–Ga–Zn oxides read 0.45 to 0.75, and no oxide of Hf or Zr could be checked. Other temperatures are nearly unchecked, and the cold values can be much lower still, as Si₃N₄'s was at 100 K.", "at_300_k_w_per_m_k": 0.881, "along_x_y_and_z_at_300_k_w_per_m_k": [0.877, 0.891, 0.875], "by_temperature_w_per_m_k": {"100 K": 0.496, "150 K": 0.653, "200 K": 0.759, "250 K": 0.831, "300 K": 0.881, "400 K": 0.942, "500 K": 0.976, "600 K": 0.996}}, "dielectric_response": {"method": "Perturbation theory in r²SCAN+rVV10 by our DFT code, on a shifted 2×2×2 mesh, with the ions' part from the harmonic modes at Γ. One soft mode can dominate that part in a cell.", "known_error": "These weren't themselves checked against measurements. In 356 oxide cells both constants were a median 2% above those of a method in VASP, whose static constant erred by about 25% against measured oxides. That one was 1.6 to 1.8 times too high for five of nine films with much La or Zr, and only 0.4 to 0.6 of the four highest measured constants, those of Nb₂O₅, SrTa₂O₆, LaLuO₃ and a bismuth borate.", "electronic_dielectric_constant": 4.21, "static_dielectric_constant": 17.0, "mean_born_charges_e": {"Ga": 3.08, "O": -2.08, "Sn": 4.04, "Zn": 2.19}}, "run_times": ["r²SCAN+rVV10 relaxation, perturbation theory with a field and Allen–Feldman sums in our DFT code (98 atoms): 497 s on 16 vCPUs (AMD EPYC)."]}